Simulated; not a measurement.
{"formula": "WMo4Al", "space_group": "C2/m", "property": "plasma frequency and Fermi velocity", "method": {"name": "r²SCAN", "program": "The DFT code and BoltzTraP2 26.3.1", "known_error": "In our tests on 28 metals, its plasma frequencies missed the measured ones by 13% in the median and were mostly too high, most of all in the magnets Fe and FeSn, at 1.7 and 2.6 times the measured."}, "notes": ["BoltzTraP2 interpolated the bands from 4606 irreducible k-points. The sums over the Fermi surface are at 300 K, without spin–orbit coupling. The plasma frequency is Drude's, unscreened. All electrons are taken to have one mean free path λ, which isn't calculated. Correlations that make electrons heavier are left out."], "values": {"plasma_frequency_eV": 3.59, "rms_fermi_velocity_1e5_m_per_s": 3.89, "resistivity_times_mean_free_path_1e-16_ohm_m2": 16.0, "lowest_plasma_frequency_eV": 3.43, "highest_plasma_frequency_eV": 3.8, "resistivity_times_mean_free_path_along_best_axis_1e-16_ohm_m2": 15.0, "resistivity_times_mean_free_path_along_worst_axis_1e-16_ohm_m2": 17.2}, "structure": {"cell": {"a": 9.894, "b": 3.146, "c": 6.313, "beta": 108.77}, "sites": [["W", "2a", 0, 0, 0], ["Mo", "4i", 0.3256, 0, 0.6667], ["Mo", "4i", 0.3317, 0, 0.1617], ["Al", "2c", 0, 0, 0.5]], "relaxed_in": "r²SCAN", "starting_structure": "a calculated one from the Alexandria database"}, "ground_state": {"method": "r²SCAN", "program": "dft", "energy_above_hull_meV_per_atom": 90, "magnetic_order": "none"}, "notes_on_the_results": {"notes": ["The plasma frequency is 3.80 eV along b, 3.54 at 5° from [101] and 3.43 at 21° from [10−1], with a root mean square of 3.59. On their own k-mesh, these sums have 0.51 states per eV and atom at the Fermi level.", "The resistivity times λ is 15.0 × 10⁻¹⁶ Ω m² at 9° from [101], 16.0 along b and 17.2 at 17° from [10−1], with a harmonic mean of 16.0."]}, "run_times": {"this_property": ["r²SCAN single point with band energies, 9 runs (6 atoms, 525 k-points): from 6 s to 23 s (both of those: bands at 320 k-points) on 16 vCPUs, summing to 95 s.", "BoltzTraP2, band interpolation and Boltzmann transport, 3 runs (6 atoms, 6 bands): from 4 s (239 irreducible k-points) to 14 s (1,677 irreducible k-points) on 4 vCPUs (Intel Xeon), summing to 23 s.", "BoltzTraP2, band interpolation and Boltzmann transport (6 atoms, 6 bands, 4,606 irreducible k-points): 47 s on 32 vCPUs (Intel Xeon).", "Together these used 52 vCPU-minutes."]}}